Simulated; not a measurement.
{"formula": "CrCoAlB2", "space_group": "Amm2", "property": "altermagnetism and spin splitting", "method": {"name": "r²SCAN", "program": "dft", "known_error": "Its classing of a given order agreed with a second analysis for all 137 antiferromagnets in our tests, so it is as sure as the calculated order and structure."}, "notes": ["The remaining notes are on the crystal's structure and ground state.", "r²SCAN puts the magnetic metals Cr, Fe and Co too low in energy beside many of their compounds, so one that has been made can seem unstable, most of all where that element is among its competing phases.", "r²SCAN can give a metal moments that are too large, or that the real one lacks, and can choose the wrong order."], "caution": "The crystal's structure or ground state is in some doubt; see the notes after the results.", "values": {"is_altermagnet": false, "largest_spin_moment_within_a_sphere_μB": 0.89}, "structure": {"cell": {"a": 2.916, "b": 2.888, "c": 10.992}, "sites": [["Cr", "2a", 0, 0, 0], ["Co", "2a", 0, 0, 0.3003], ["Al", "2b", 0.5, 0, 0.6522], ["B", "2b", 0.5, 0, 0.4433], ["B", "2b", 0.5, 0, 0.8551]], "relaxed_in": "r²SCAN", "starting_structure": "a calculated one from the Open Quantum Materials Database"}, "ground_state": {"method": "r²SCAN", "program": "dft", "energy_above_hull_meV_per_atom": 111, "magnetic_order": "antiferromagnetic"}, "notes_on_the_results": {"notes": ["In the calculated order, spins are opposed in half of the Co–Cr pairs at 2.63 Å and in all of the Co–Co pairs at 2.89 Å. The real crystal's pattern can be another.", "It isn't an altermagnet, since a translation takes one spin's atoms to the other's, which makes the two spins' bands the same at every k-point. None of the orders that were searched is one.", "The remaining notes are on the crystal's structure and ground state.", "Against the structure on which the magnetic orders were first compared, the lowest one's relaxation strains the crystal by up to 1.0% and shifts atoms by up to 0.07 Å."]}}